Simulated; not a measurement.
{"formula": "Li4Au3F12", "space_group": "Im-3", "property": "relaxed structure and formation energy", "method": {"name": "r²SCAN", "program": "our DFT code", "known_error": "On oxides and halides in our tests, it missed measured formation enthalpies by 0.07 eV per atom and volumes by 1% on average. Its competing phases and elements may have used any of our builds. Put on one zero, their energies agreed within 0.13 meV per atom in nine of ten, but about one magnetic run in fifty ended in another state."}, "notes": ["A learned potential took the relaxation's first steps, and DFT finished it. No distortion of lower symmetry was looked for, except any that an order of spins or orbitals brings, so the crystal may be unstable against one.", "The values with spin–orbit coupling rest on a further run, with no atom moved and the spins started along c. All the others leave it out. In our tests on six compounds, our DFT code and VASP differed by 0.01 eV per atom on average in the coupling's effect on the formation energy.", "The hull is built from a list of measured and predicted phases of these elements, in the same method. Most of those were relaxed by a learned potential and then loosely by DFT, which in a few left the potential's cell as it was.", "In our tests the cohesive energies of 22 transition metals missed by 0.4 eV per atom on average, and a compound carries its elements' errors in proportion.", "The states at the Fermi level are averaged over about 0.1 eV.", "The formation energy is relative to bcc Li, fcc Au and F₂ molecules.", "Our list of phases has no other structure of this formula, so none was compared.", "Without a U, r²SCAN can turn an insulating oxide or halide with moments into a metal.", "r²SCAN can give a metal moments that are too large, or that the real one lacks, and can choose the wrong order."], "caution": "Some of these results are doubtful; see the notes after them.", "values": {"formation_energy_eV_per_atom": -2.009, "energy_above_hull_meV_per_atom": 50, "cohesive_energy_eV_per_atom": 3.44, "band_gap_eV": 0.0, "states_at_fermi_level_per_eV_per_atom": 0.8, "unenhanced_sommerfeld_coefficient_mJ_per_K2_per_mol_of_atoms": 1.88, "density_g_per_cm3": 6.19, "volume_Å3_per_atom": 11.96, "magnetic_order": "ferromagnetic", "kind_of_order_is_decided_in_this_method": false, "net_moment_μB_per_formula_unit": 1.0, "formation_energy_with_spin_orbit_eV_per_atom": -2.023, "band_gap_with_spin_orbit_eV": 0.0, "states_at_fermi_level_with_spin_orbit_per_eV_per_atom": 0.78, "dimensions_of_bonding": 3, "is_polar": false, "nearest_neighbours_Å": {"Au–F": 2.0, "Li–F": 2.05}, "neighbours": {"Li": "6 F at 2.05 Å [LiF₆ octahedron]", "Au": "4 F at 2.00 Å [AuF₄ square]", "F": "1 Au at 2.00 Å and 2 Li at 2.05 Å"}, "shortest_distances_of_other_pairs_Å": {"Li–Au": 3.33, "Li–Li": 3.84, "Au–Au": 3.84}, "lowest_mixture_of_other_formulas": [{"formula": "LiAuF4", "space_group": "C2/c", "share_of_atoms": 0.842, "formation_energy_eV_per_atom": -1.917, "structure_is_from": "the Materials Project"}, {"formula": "LiF", "space_group": "Fm-3m", "share_of_atoms": 0.14, "formation_energy_eV_per_atom": -3.171, "structure_is_from": "the Materials Project"}, {"formula": "Au", "share_of_atoms": 0.018}], "energy_above_that_mixture_meV_per_atom": 50}, "structure": {"cell": {"a": 7.688}, "sites": [["Li", "8c", 0.25, 0.25, 0.25], ["Au", "6b", 0, 0.5, 0.5], ["F", "24g", 0, 0.1809, 0.3134]], "relaxed_in": "r²SCAN", "before_relaxation": {"source": "a guess, made by putting other elements into a known structure and scaling its cell", "space_group": "Im-3", "cell": {"a": 7.847}, "sites": [["Li", "8c", 0.25, 0.25, 0.25], ["Au", "6b", 0, 0.5, 0.5], ["F", "24g", 0, 0.1836, 0.3167]]}}, "notes_on_the_results": {"notes": ["Through its 6 F, Li shares corners with 6 Li (Li–F–Li 139°) and 6 Au. Through its 4 F, Au shares corners with 8 Li.", "The magnetic order is undecided, since the lowest states are too close to rank with confidence."]}, "run_times": {"relaxation_and_ground_state": ["The learned potential PET-MAD, first guess at the structure, which DFT may not use (19 atoms): 10 s on 4 vCPUs (Intel Xeon).", "Our DFT code, r²SCAN single point, 4 runs (19 atoms): from 10 s (5×5×5 k-mesh, light settings) to 17 s (108 k-points, spin-polarised, light settings) on 4 vCPUs (Intel Xeon), summing to 57 s.", "Our DFT code, r²SCAN single point, 6 runs (spin-polarised): from 9 s (38 atoms, 54 k-points, light settings) to 34 s (19 atoms, 8×8×8 k-mesh) on 16 vCPUs (Intel Xeon), summing to 1.8 min.", "Our DFT code, r²SCAN relaxation (19 atoms, 6×6×6 k-mesh, spin-polarised, 5 steps): 21 s on 16 vCPUs (Intel Xeon).", "Our DFT code, r²SCAN single point with band energies, 2 runs (19 atoms, 8×8×8 k-mesh, spin-polarised): 16 s (bands at 13 k-points) and 20 s (bands at 57 k-points) on 16 vCPUs (Intel Xeon).", "Our DFT code, r²SCAN single point with density of states (19 atoms, 5×5×5 k-mesh, 10×10×10 k-mesh for the density of states, spin-polarised): 29 s on 16 vCPUs (Intel Xeon).", "Our DFT code, r²SCAN+SOC single point with density of states (19 atoms, 5×5×5 k-mesh, 10×10×10 k-mesh for the density of states): 2.0 min on 16 vCPUs (Intel Xeon).", "Together these used 89 vCPU-minutes."]}}